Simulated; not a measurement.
{"formula": "YMnIrSi2", "space_group": "I-4m2", "property": "magnetic ground state among collinear orders", "method": {"name": "r²SCAN", "program": "dft", "known_error": "On metals of V to Ni other than oxides and halides in our tests, it told rightly whether a magnet has a net moment or is an antiferromagnet in 82 of 96, made strong magnets' net moments 14% too large on average, and gave moments to 13 of 22 that have no magnetic order. Its competing phases and elements may have used any of our builds. Put on one zero, their energies agreed within 0.13 meV per atom in nine of ten, but about one magnetic run in fifty ended in another state."}, "notes": ["The moments are spins alone, and a site's is that within a sphere whose radius is about 0.4 of its atom's shortest bond.", "The values with spin–orbit coupling rest on a further run, with no atom moved and the spins started along c. All the others leave it out.", "Plain r²SCAN's moments in the antiferromagnetic metals that we tested were about right where the measured ones are large, but 1 to 2 μB too high where those are about 2 μB or less. Plain r²SCAN also gives moments, small or large, to many metals that have no magnetic order."], "caution": "Some of these results are doubtful; see the notes after them.", "values": {"magnetic_order": "antiferromagnetic", "kind_of_order_is_decided_in_this_method": true, "net_moment_μB_per_formula_unit": 0.0, "site_moments_μB": {"Mn": [3.23, -3.23], "Si": [0.04, -0.04, 0.0]}, "with_spin_orbit": {"sizes_of_spin_moments_μB": {"Mn": 3.21}}, "without_it_on_the_same_k_points": {"sizes_of_spin_moments_μB": {"Mn": 3.22}}, "list_of_orders": [{"order": "the ground state's order (spins opposed in half of the Mn–Mn pairs at 3.98 Å and half at 5.87 Å)", "energy_meV_per_magnetic_atom": -101}, {"order": "parallel spins", "energy_meV_per_magnetic_atom": 0}, {"order": "spins opposed in none of the Mn–Mn pairs at 3.98 Å and all at 5.87 Å", "energy_meV_per_magnetic_atom": 31}, {"order": "spins opposed in all of the Mn–Mn pairs at 3.98 Å and half at 5.87 Å", "energy_meV_per_magnetic_atom": 39}]}, "structure": {"cell": {"a": 3.969, "c": 10.363}, "sites": [["Y", "2a", 0, 0, 0], ["Mn", "2c", 0, 0.5, 0.25], ["Ir", "2d", 0, 0.5, 0.75], ["Si", "4e", 0, 0, 0.3844]], "relaxed_in": "r²SCAN", "starting_structure": "a calculated one from the Open Quantum Materials Database"}, "ground_state": {"method": "r²SCAN", "program": "dft", "energy_above_hull_meV_per_atom": 0}, "notes_on_the_results": {"notes": ["By their coarse meshes of k-points, the list's energies can be several meV off.", "Spins are opposed in half of the Mn–Mn pairs at 3.97 Å and in all at 5.61 Å. The spins form alternating (101) layers, 3.7 Å apart.", "This is the lowest state found from four collinear starts. The list's distances and energies, per Mn, are from rougher runs with fewer k-points, on the structure relaxed from parallel spins. With the two compared states relaxed and with the full k-points, this state lies 101 meV per Mn below parallel spins."]}}